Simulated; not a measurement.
{"material": "amorphous Al₆₉B₃₁ oxynitride with 28% N", "family": "silicate glasses and oxynitrides", "design": {"base": "Al", "second": "B", "second_percent": 31, "third": null, "third_percent": 0, "fourth": null, "fourth_percent": 0, "nitrogen": 28}, "nominal_atomic_percent": {"Al": 29.8, "B": 13.39, "N": 15.91, "O": 40.91}, "method": "One cell of this glass, which learned potentials quenched from the melt and DFT then relaxed. One cell's values scatter about the glass's. Springs kept the hot anions from pairing. So fast a quench leaves more disorder than a real glass has, and the composition may really crystallise or unmix. VASP then calculated the cells in r²SCAN+rVV10 at one k-point, without spin. A cell counts as relaxed if no force is over 0.15 eV/Å. A learned potential proposes how the ions follow a strain or a field, and directions in which it slides are pinned. That can leave one cell's modulus a fifth too high. The moduli are Voigt's averages, an upper bound. Neighbours are counted within 1.32 times the cation's usual distance to its three nearest anions, and their means are over the cations. The mean bond length averages each kind of bond's median. The formation energy is from the elements' crystals and molecules, whose runs had their own cutoff and k-meshes, with no correction. The electrons' responses are plain r²SCAN's. The spectrum is of independent electrons on a finer mesh, with the empty bands raised by HSE06's shift. Tauc's line is fitted where α is 30,000 to 200,000 per cm, and no gap is given where it ends well below the cells' lowest transitions. The index is at 633 nm, from ε∞ in a finite field, with that spectrum's dispersion.", "check_against_measurements": {"summary": "Against measurements on dense films and bulk glasses of oxides and oxynitrides, this method's mean error, and its root-mean-square error in a change, were: density 1% low and 5% (45 cases); Young's modulus 18% low and 21% (29 cases); index 1% high and 3% (34 cases); dielectric constant κ 3% low and 37% (76 cases); Tauc gap 13% low and 23% (31 cases, and 1 with no value). Over amorphous materials of all sorts, they were 1% high and 2% for 50 bond lengths, and 1% high and 13% for 53 coordination numbers. No formation energy or thermal conductivity was compared.", "properties": {"density": {"bar": "met", "least_change_taken_as_resolved": "12%"}, "Young's modulus": {"bar": "missed, with an error in a change of 21% (23% among films), against a bar of 11% and 64% for predicting no change", "least_change_taken_as_resolved": "26%"}, "refractive index": {"bar": "missed, with an error in a change of 4.1% among films, against a bar of 3.5% and 19% for predicting no change", "least_change_taken_as_resolved": "7%"}, "dielectric constant κ": {"bar": "missed, with an error in a change of 37% (45% among films), against a bar of 15% and 90% for predicting no change", "least_change_taken_as_resolved": "45%"}, "Tauc gap": {"bar": "missed, with an error in a change of 23%, against a bar of 9% and 39% for predicting no change", "least_change_taken_as_resolved": "26%"}, "mean bond length": {"bar": "missed, with an error in a change of 2.7% among films, against a bar of 2% and 22% for predicting no change", "least_change_taken_as_resolved": "4%"}, "mean coordination number": {"bar": "missed, with an error in a change of 13% (15% among films), against a bar of 10% and 69% for predicting no change", "least_change_taken_as_resolved": "17%"}}}, "atoms_in_the_cell": {"Al": 30, "B": 14, "N": 16, "O": 42}, "density_g_per_cm3": 2.93, "youngs_modulus_gpa": 131.119, "mean_coordination": 4.182, "mean_bond_length_angstrom": 1.748, "formation_energy_ev_per_atom": -2.427, "static_dielectric_constant": 9.133, "refractive_index": 1.761, "tauc_gap_ev": 5.038, "bulk_modulus_gpa": 112.006, "shear_modulus_gpa": 50.241, "electronic_dielectric_constant": 3.04, "hse06_gap_between_levels_at_gamma_ev": 4.881, "failures": [], "structure_from_the_learned_potential": {"cubic_cell_side_angstrom": 10.194, "positions_angstrom": {"Al": [[7.04, 8.593, 1.747], [0.526, 4.876, 0.881], [9.87, 9.075, 7.506], [1.211, 8.91, 5.277], [1.046, 1.413, 6.934], [6.381, 6.397, 6.496], [5.043, 3.941, 5.269], [2.551, 1.496, 1.345], [2.996, 4.512, 0.26], [2.721, 9.058, 3.107], [6.471, 0.895, 7.423], [9.918, 1.946, 1.621], [8.621, 0.972, 8.891], [2.314, 6.33, 3.074], [0.764, 9.656, 0.328], [3.396, 9.246, 10.189], [4.595, 9.626, 5.269], [4.964, 3.599, 1.878], [7.985, 9.283, 5.831], [9.092, 7.7, 9.93], [7.109, 6.414, 3.237], [5.719, 0.796, 0.184], [3.913, 2.186, 8.649], [7.689, 3.396, 0.809], [6.737, 3.782, 7.706], [9.885, 7.716, 2.834], [7.178, 3.778, 3.825], [8.257, 2.256, 5.783], [3.997, 5.573, 8.181], [1.267, 6.898, 8.986]], "B": [[6.75, 1.501, 2.091], [4.684, 7.631, 1.728], [3.36, 2.092, 6.114], [5.838, 5.218, 9.863], [8.193, 5.016, 5.682], [0.193, 3.519, 5.085], [8.47, 1.044, 3.537], [8.625, 6.699, 7.351], [1.22, 1.407, 4.09], [0.795, 2.388, 9.536], [2.533, 4.381, 4.928], [3.695, 7.46, 6.234], [5.981, 7.479, 9.873], [8.927, 4.88, 2.289]], "N": [[0.55, 2.087, 5.25], [3.344, 3.346, 5.46], [7.319, 7.754, 0.127], [8.088, 5.321, 7.121], [3.922, 0.826, 9.927], [7.139, 5.613, 4.87], [9.78, 7.297, 8.014], [9.497, 3.757, 1.604], [1.338, 7.833, 3.657], [5.597, 6.351, 8.976], [0.995, 1.37, 0.344], [6.081, 2.362, 1.153], [7.565, 2.066, 3.077], [4.882, 8.236, 0.422], [7.499, 4.872, 2.271], [8.965, 3.857, 5.108]], "O": [[7.858, 2.295, 7.538], [3.173, 5.424, 4.313], [8.515, 0.052, 7.253], [6.842, 4.267, 9.538], [1.235, 3.685, 9.807], [9.933, 8.488, 1.229], [1.416, 1.986, 2.85], [0.145, 2.006, 8.351], [1.14, 4.474, 4.923], [1.874, 8.566, 9.512], [9.734, 5.933, 2.635], [9.656, 8.655, 5.588], [0.045, 6.268, 10.167], [9.61, 9.617, 9.295], [8.301, 0.68, 4.859], [6.624, 0.13, 1.707], [3.043, 8.568, 5.729], [1.704, 0.131, 4.251], [4.996, 5.028, 0.782], [3.382, 3.064, 1.365], [3.078, 6.558, 7.019], [4.325, 9.579, 3.571], [2.397, 9.815, 1.502], [4.044, 1.023, 5.764], [5.448, 2.299, 7.801], [9.42, 0.591, 2.714], [8.584, 1.914, 0.212], [2.673, 5.954, 9.391], [2.655, 1.987, 7.376], [3.839, 3.906, 8.959], [5.341, 4.878, 6.864], [5.363, 3.931, 3.523], [5.817, 7.389, 2.491], [6.806, 0.39, 9.075], [5.049, 7.504, 5.971], [8.09, 7.975, 3.113], [6.592, 3.004, 5.513], [2.041, 5.251, 1.674], [7.668, 7.65, 6.79], [6.235, 9.912, 6.081], [1.135, 9.872, 6.939], [3.453, 7.458, 2.263]]}}, "structure_relaxed_by_dft": {"cubic_cell_side_angstrom": 10.172, "positions_angstrom": {"Al": [[7.049, 8.581, 1.745], [0.529, 4.893, 0.893], [9.831, 9.049, 7.476], [1.204, 8.891, 5.262], [1.029, 1.424, 6.915], [6.358, 6.376, 6.539], [5.024, 3.933, 5.264], [2.553, 1.495, 1.333], [2.993, 4.504, 0.262], [2.708, 9.042, 3.091], [6.477, 0.856, 7.411], [9.913, 1.945, 1.627], [8.604, 0.968, 8.877], [2.321, 6.317, 3.073], [0.761, 9.641, 0.325], [3.385, 9.223, 10.153], [4.568, 9.615, 5.248], [4.965, 3.604, 1.871], [7.946, 9.238, 5.809], [9.091, 7.695, 9.909], [7.073, 6.407, 3.246], [5.702, 0.79, 0.197], [3.906, 2.177, 8.626], [7.688, 3.386, 0.801], [6.714, 3.737, 7.677], [9.869, 7.704, 2.836], [7.164, 3.769, 3.832], [8.242, 2.248, 5.769], [3.984, 5.555, 8.162], [1.286, 6.884, 8.935]], "B": [[6.744, 1.506, 2.099], [4.674, 7.619, 1.707], [3.338, 2.091, 6.097], [5.843, 5.212, 9.827], [8.172, 5.015, 5.665], [0.187, 3.523, 5.051], [8.454, 1.031, 3.538], [8.616, 6.675, 7.343], [1.215, 1.403, 4.072], [0.785, 2.398, 9.511], [2.528, 4.39, 4.93], [3.666, 7.438, 6.234], [5.981, 7.474, 9.834], [8.904, 4.871, 2.281]], "N": [[0.542, 2.088, 5.222], [3.324, 3.347, 5.457], [7.314, 7.732, 0.125], [8.086, 5.296, 7.113], [3.909, 0.825, 9.907], [7.114, 5.624, 4.879], [9.778, 7.271, 7.983], [9.478, 3.751, 1.588], [1.342, 7.81, 3.657], [5.613, 6.34, 8.922], [0.998, 1.372, 0.327], [6.076, 2.357, 1.155], [7.562, 2.062, 3.086], [4.865, 8.209, 0.396], [7.475, 4.866, 2.281], [8.938, 3.853, 5.082]], "O": [[7.852, 2.272, 7.525], [3.185, 5.437, 4.327], [8.457, 0.026, 7.244], [6.833, 4.241, 9.509], [1.233, 3.695, 9.784], [9.912, 8.482, 1.236], [1.406, 1.985, 2.827], [0.126, 2.011, 8.326], [1.132, 4.488, 4.902], [1.866, 8.557, 9.471], [9.729, 5.926, 2.603], [9.624, 8.628, 5.566], [0.069, 6.277, 10.141], [9.582, 9.584, 9.269], [8.275, 0.663, 4.861], [6.611, 0.127, 1.713], [3.031, 8.559, 5.726], [1.7, 0.125, 4.228], [4.998, 5.028, 0.772], [3.386, 3.057, 1.362], [3.026, 6.545, 7.024], [4.314, 9.566, 3.546], [2.382, 9.793, 1.487], [4.016, 1.022, 5.739], [5.438, 2.261, 7.778], [9.413, 0.582, 2.718], [8.574, 1.899, 0.219], [2.682, 5.948, 9.387], [2.641, 1.978, 7.37], [3.837, 3.894, 8.939], [5.32, 4.845, 6.859], [5.354, 3.902, 3.526], [5.813, 7.384, 2.472], [6.792, 0.378, 9.074], [5.022, 7.465, 5.995], [8.076, 7.958, 3.121], [6.581, 3.013, 5.529], [2.053, 5.231, 1.686], [7.648, 7.631, 6.79], [6.198, 9.868, 6.065], [1.107, 9.862, 6.906], [3.447, 7.445, 2.256]]}}, "run_times": ["melt and quench on the learned potential PET-MAD-S 1.6 (with VASP's single points, to correct its pressure), 6 runs (97 to 102 atoms): 2,567 to 3,614 s each on 4 vCPUs (Intel Xeon).", "r²SCAN+rVV10 relaxation in VASP, 6 runs (97 to 102 atoms): 227 to 551 s each on 16 vCPUs (AMD EPYC, Intel Xeon).", "r²SCAN response to a field in VASP, 4 runs (97 to 102 atoms): 422 to 831 s each on 16 vCPUs (AMD EPYC, Intel Xeon).", "r²SCAN+rVV10 force constants in VASP, 4 runs (97 to 102 atoms): 415 to 851 s each on 16 vCPUs (AMD EPYC, Intel Xeon).", "r²SCAN+rVV10 elastic constants in VASP, 6 runs (97 to 102 atoms): 381 to 776 s each on 16 vCPUs (AMD EPYC, Intel Xeon).", "HSE06 levels in VASP, 4 runs (97 to 102 atoms): 57 to 128 s each on 16 vCPUs (AMD EPYC, Intel Xeon).", "r²SCAN optical spectrum in VASP, 4 runs (97 to 102 atoms): 255 to 435 s each on 16 vCPUs (AMD EPYC)."]}